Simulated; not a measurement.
{"formula": "NH4ZnBP2O8", "space_group": "P-1", "property": "orbital make-up of the electronic states", "method": {"name": "r²SCAN, with Löwdin's projections of the states", "program": "our DFT code", "known_error": "In our tests on 61 crystals, our DFT code and VASP agreed within 0.05 eV on a centre and 1 point on a share nine times in ten, but another choice of orbitals often changes a share by 10 to 60% of itself, and typically moves a centre by 0.1 eV, or by 0.3 for an early metal's d and 0.7 for a metal's p."}, "notes": ["Our DFT code projects the states on free atoms' orbitals, made orthogonal by Löwdin's method, and our own script averages over energy, so counts and shares are approximate.", "A shell's centre is the mean energy of the middle 80% of its filled states, over all its element's atoms, and its marks are the means around their 10% and 90% points. Its count includes its share of the bonds, so a formally empty shell has one too.", "What a shell has below the lowest energy that is counted, as in the 2s bands of N, O and F, is left out, so its count can be short.", "In our tests against measurement (in arXiv:1505.05245 and arXiv:2007.11150), r²SCAN put the d states of Zn and Cd 1.6 to 3.2 eV too high.", "Energies are from the valence-band top, and states are counted down to −12 eV, or −17 for Zn 3d. A shell may have gaps between its marks, so its centre is a mean and needn't be a level. Weight in a distant band can pull a mark far out, and the centre too.", "The shares of the highest filled and the lowest empty state are means over any states that are degenerate with them. Those within 0.3 eV can differ, since a flatter band nearby can outweigh that state.", "The remaining notes are on the crystal's structure and ground state.", "The gap in r²SCAN is typically 20 to 30% too narrow, by our tests."], "caution": "Some of these results are doubtful; see the notes after them.", "structure": {"cell": {"a": 7.424, "b": 7.671, "c": 7.788, "alpha": 61.31, "beta": 77.01, "gamma": 64.89}, "sites": [["N", "2i", 0.2332, 0.3847, 0.2566], ["H", "2i", 0.1043, 0.5047, 0.2644], ["H", "2i", 0.2281, 0.3497, 0.1463], ["H", "2i", 0.2516, 0.248, 0.3861], ["H", "2i", 0.3506, 0.4342, 0.2301], ["Zn", "2i", 0.3076, 0.7479, 0.5458], ["B", "2i", 0.1962, 0.0826, 0.9992], ["P", "2i", 0.0382, 0.089, 0.7004], ["P", "2i", 0.4732, 0.2724, 0.8338], ["O", "2i", 0.0545, 0.084, 0.1661], ["O", "2i", 0.0818, 0.1748, 0.825], ["O", "2i", 0.1099, 0.7164, 0.4498], ["O", "2i", 0.2277, 0.9889, 0.6034], ["O", "2i", 0.2907, 0.2293, 0.9701], ["O", "2i", 0.3396, 0.8678, 0.0353], ["O", "2i", 0.4407, 0.5024, 0.7791], ["O", "2i", 0.4919, 0.2208, 0.6652]], "relaxed_in": "r²SCAN", "starting_structure": "a calculated one from the Materials Project"}, "values": {"filled_shells": {"N 2p": {"electrons_per_atom": 4.2, "centre_eV": -6.85, "lower_mark_eV": -7.2, "upper_mark_eV": -4.8}, "H 1s": {"electrons_per_atom": 0.4, "centre_eV": -6.95, "lower_mark_eV": -7.2, "upper_mark_eV": -6.3}, "Zn 3d": {"electrons_per_atom": 9.9, "centre_eV": -3.56, "lower_mark_eV": -5.3, "upper_mark_eV": -1.4}, "B 2p": {"electrons_per_atom": 1.1, "centre_eV": -6.76, "lower_mark_eV": -9.0, "upper_mark_eV": -3.5}, "P 3p": {"electrons_per_atom": 1.1, "centre_eV": -5.34, "lower_mark_eV": -8.2, "upper_mark_eV": -2.3}, "O 2p": {"electrons_per_atom": 5.1, "centre_eV": -2.95, "lower_mark_eV": -7.3, "upper_mark_eV": -0.4}}, "shares_within_0.3_eV_of_the_valence_band_top_percent": {"O 2p": 90, "Zn 3d": 8, "the rest": 1}, "shares_within_0.3_eV_of_the_conduction_band_bottom_percent": {"H 1s": 15, "O 2p": 6, "P 3p": 1, "B 2p": 1, "the rest": 78}, "shares_of_the_highest_filled_state_percent": {"O 2p": 92, "Zn 3d": 7, "the rest": 1}, "shares_of_the_lowest_empty_state_percent": {"H 1s": 16, "O 2p": 5, "the rest": 79}}, "ground_state": {"method": "r²SCAN", "program": "our DFT code", "energy_above_hull_meV_per_atom": 0, "magnetic_order": "none"}, "notes_on_the_results": {"notes": ["The rest of the states lies in shells that aren't named, such as most elements' outer s, or in no orbital, as between the atoms. At the conduction-band bottom it is so large that the named shells are a poor description. Most metals' empty p shells aren't projected on, so their neighbours' counts and shares take in part of that weight."]}, "run_times": {"this_property": ["Our DFT code, r²SCAN single point with density of states (34 atoms, 4×4×4 k-mesh, 648-point k-mesh for the density of states): 82 s on 16 vCPUs (AMD EPYC)."]}}